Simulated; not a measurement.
{"formula": "YInO3", "space_group": "P6_3cm", "property": "the electronic and static permittivities, Born charges and optical vibrations at Γ", "method": {"name": "the dielectric response, starting from the crystal as relaxed in HSEsol", "program": "our DFT code", "run_in": "HSEsol", "as_run": ["Our DFT code calculated the response to a field and the vibrations at Γ by perturbation theory in HSEsol, for the relaxed crystal. The force constants come from a coarser k-mesh than usual, and are corrected by the change that r²SCAN shows between the two."], "by_quantity": ["birefringence: HSEsol, of the electrons alone, at long wavelengths; in size", "refractive index: HSEsol, of the electrons alone, at long wavelengths"], "in_general": "Perturbation theory gives the electronic permittivity and, except in most magnets, the Born charges. Where it can't take the ground state's functional, another stands in. Harmonic vibrations give the ions' part. Against measurements, r²SCAN's electronic permittivity was typically 5% off (HSE06's 2%), at worst 31% high or 66% low, and the top frequency 3%. Across 120 crystals, r²SCAN's static permittivity was typically 4% off below 20, and 21% above. Our DFT code gives the electrons' response and force constants. A repeat uses VASP. Our own scripts take slopes where runs give only forces or Berry phases, impose symmetry and sum rules, find the modes, and apply Gonze and Lee's formulas."}, "notes": ["Our DFT code calculated the response to a field and the vibrations at Γ by perturbation theory in HSEsol, for the relaxed crystal. The force constants come from a coarser k-mesh than usual, and are corrected by the change that r²SCAN shows between the two."], "values": {"electronic_permittivity": 3.82, "static_permittivity": 12.1, "refractive_index": 1.954, "birefringence": 0.024, "lowest_optical_vibration_at_Γ_in_cm⁻¹": 77, "highest_vibration_at_Γ_without_the_longitudinal_shift_in_cm⁻¹": 661, "highest_vibration_at_Γ_with_the_longitudinal_shift_in_cm⁻¹": 673}, "structure": {"cell": {"a": 6.23, "c": 12.146}, "sites": [["Y", "2a", 0, 0, 0], ["Y", "4b", "1/3", "2/3", 0.0355], ["In", "6c", 0.3334, 0, 0.2701], ["O", "2a", 0, 0, 0.3017], ["O", "4b", "1/3", "2/3", 0.2426], ["O", "6c", 0.3065, 0, 0.0989], ["O", "6c", 0.3615, 0, 0.4397]], "relaxed_in": "HSEsol", "starting_structure": "a measured one from the Crystallography Open Database"}, "notes_on_the_results": {"notes": ["Electronic permittivity ε∞, with the ions held: 3.79 in the plane of a and b and 3.88 along c, with a mean of 3.82. Well below the gap and above the vibrations, the mean gives a refractive index of 1.954, and the birefringence is 0.024, with the higher index for a field along c.", "Born charges in e, as means over directions, with their range over an element's sites: Y +3.70 to +3.72, In +3.10, O −2.34 to −2.17.", "Static permittivity, with the ions free and the cell held: 12.0 in the plane of a and b and 12.1 along c, with a mean of 12.1. Of the 8.24 that the ions add to the mean, 4.65 comes from the vibration at 297 cm⁻¹ (kinetic energy 81% O and 16% Y), 0.81 from that at 220 cm⁻¹ (65% O and 28% Y) and 0.75 from that at 338 cm⁻¹ (57% O and 36% In). The lowest vibration that adds 0.1 or more is at 160 cm⁻¹ (93% Y), and adds 0.23. The polar vibrations' mean frequency, weighted by what each adds and taken over inverse squares, is 288 cm⁻¹.", "Optical vibrations at Γ, without the longitudinal shift, run from 77 to 661 cm⁻¹, and number 87. The lowest one's kinetic energy is 66% In, 22% Y and 12% O, and the highest one's 90% O. With the field that a long polar wave brings, the highest frequency in any direction is 673 cm⁻¹, and that vibration's kinetic energy is 86% O."]}, "run_times": {"this_calculation": ["Our DFT code, HSEsol DFPT Γ-point phonons with their ground state (30 atoms, 18 k-points): 29 min on 32 vCPUs (Intel Xeon).", "Our DFT code, r²SCAN DFPT Γ-point phonons with their ground state, 2 runs (30 atoms): 48 s (18 k-points) and 97 s (32 k-points) on 16 vCPUs (Intel Xeon).", "Our DFT code, HSEsol single point (30 atoms, 18 k-points): 83 s on 16 vCPUs (Intel Xeon).", "Our DFT code, HSEsol DFPT permittivity and Born charges with their ground state (30 atoms, 18 k-points): 3.5 min on 32 vCPUs (AMD EPYC).", "Together these used 19 vCPU-hours."]}}